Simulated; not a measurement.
{"formula": "Sc5Mg", "space_group": "P4/mmm", "property": "orbital make-up of the electronic states", "method": {"name": "r²SCAN, with Löwdin's projections of the states", "program": "our DFT code", "known_error": "In our tests on 61 crystals, our DFT code and VASP agreed within 0.05 eV on a centre and 1 point on a share nine times in ten, but another choice of orbitals often changes a share by 10 to 60% of itself, and typically moves a centre by 0.1 eV, or by 0.3 for an early metal's d and 0.7 for a metal's p."}, "notes": ["Our DFT code projects the states on free atoms' orbitals, made orthogonal by Löwdin's method, and our own script averages over energy, so counts and shares are approximate.", "A shell's centre is the mean energy of the middle 80% of its filled states, over all its element's atoms, and its marks are the means around their 10% and 90% points. Its count includes its share of the bonds, so a formally empty shell has one too.", "Energies are from the Fermi level, and states are counted down to −17 eV. A shell may have gaps between its marks, so its centre is a mean and needn't be a level. Weight in a distant band can pull a mark far out, and the centre too.", "Densities of states are of both spins, and are converged to about 5%, except beside narrow peaks and in dips. Those at the Fermi level are averaged over about 0.1 eV, so beside a steep edge they take in its tail.", "The rest of the states lies in shells that aren't named, such as most elements' outer s, or in no orbital, as between the atoms. Most metals' empty p shells aren't projected on, so their neighbours' counts and shares take in part of that weight.", "The d shell of Sc is wide enough to take in part of the neighbours' states, so its weight in the filled states and at the Fermi level can be too high.", "The remaining notes are on the crystal's structure and ground state.", "r²SCAN can give a metal moments that are too large, or that the real one lacks, and can choose the wrong order."], "caution": "The crystal's structure or ground state is in some doubt; see the notes after the results.", "structure": {"cell": {"a": 3.343, "c": 13.288}, "sites": [["Sc", "1a", 0, 0, 0], ["Sc", "2g", 0, 0, 0.3368], ["Sc", "2h", 0.5, 0.5, 0.1708], ["Mg", "1d", 0.5, 0.5, 0.5]], "relaxed_in": "r²SCAN", "starting_structure": "a calculated one from the Alexandria database"}, "values": {"filled_shells": {"Sc 3d": {"electrons_per_atom": 1.9, "centre_eV": -0.9, "lower_mark_eV": -2.1, "upper_mark_eV": -0.3}}, "states_at_the_fermi_level_per_eV_per_atom": 0.62, "mean_states_per_eV_per_atom_in_ranges_from_the_fermi_level": {"−1.5 to 0 eV": 1.09, "−0.3 to 0 eV": 0.83, "0 to 0.3 eV": 0.88, "0 to 1.5 eV": 1.39}, "shares_at_the_fermi_level_percent": {"Sc 3d": 80, "the rest": 20}, "states_at_the_fermi_level_per_eV_per_atom_of_its_element": {"Sc 3d": 0.6}}, "ground_state": {"method": "r²SCAN", "program": "our DFT code", "energy_above_hull_meV_per_atom": 32, "magnetic_order": "ferrimagnetic", "kind_of_order_is_decided_in_this_method": false}, "notes_on_the_results": {"notes": ["Within 1.5 eV of the Fermi level the density of states, per eV and atom and averaged over about 0.1 eV, is highest (2.01) at +1.40 eV. Within 1.5 eV of the Fermi level it is lowest (0.62) at the Fermi level.", "The remaining notes are on the crystal's structure and ground state.", "The magnetic order is undecided, since the lowest states are too close to rank with confidence.", "In its magnetic order, a distortion shifts atoms by up to 0.07 Å, which is averaged out in the structure that is given."]}, "run_times": {"this_property": ["Our DFT code, r²SCAN single point with density of states (6 atoms, 363 k-points, 2,000-point k-mesh for the density of states, spin-polarised): 55 s on 16 vCPUs (Intel Xeon)."]}}